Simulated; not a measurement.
{"material": "amorphous Ta₀.₉Sr₀.₁O₂.₃₅ on GaAs", "family": "amorphous insulators on silicon, germanium and other cubic channels", "design": {"channel": "GaAs", "host": "Ta", "guest": "Sr", "share": 0.1, "nitrogen": 0}, "what": "one periodic stack of amorphous Ta₀.₉Sr₀.₁O₂.₃₅ and GaAs(001), with two interfaces", "formula": "Ga48Sr4Ta34As40O101", "method": "A stack is periodic, with two abrupt interfaces on GaAs(001), and has no native oxide, interlayer, hydrogen or fixed charge. Both of the channel's faces end in Ga. The insulator has just enough extra anions to take the electrons of the faces' cut bonds. The insulator was melted and quenched between the faces by the learned potential PET-MAD, with every mass set to 25 u, under restraints that keep the channel whole, its back bonds free of anions, the anions apart and the film unpolarised. Then r²SCAN relaxed it for up to about eight steps at one k-point, with the channel's inner planes held, and lined up the two sides by the potentials at their atoms. The insulator's edges are medians over 6 cells of the glass alone, which PET-MAD quenched and r²SCAN relaxed. They are from PBE0 with 1/ε∞ of exact exchange, in one snapshot of PET-MAD's zero-point and 300 K vibrations. The channel's edges are HSE06's at r²SCAN's lattice, with the valence edge raised as spin–orbit coupling raises r²SCAN's. The code is our DFT code, but for the channel's lattice and spin–orbit shift and the glass's ε∞, which are VASP's.", "check_against_measurements": {"summary": "This method failed its check, against internal photoemission from one group on 12 channels and photoemission from seven groups on silicon. Between channels, a change in the insulator's conduction edge over the channel's valence edge was 0.68 eV off (root mean square), where 0.5 was allowed and predicting no change gives 0.70. A change of insulator was 0.69 eV off for electrons, against 0.64, and 0.87 for holes, against 0.92. Without silica, both were about twice as far off as predicting no change. Against internal photoemission, the conduction edges of insulators other than silica lay 0.5 eV too low on silicon, on average, and 0.5 eV too high on germanium. Barriers for holes were 0.7 eV too high on average, and Al₂O₃'s and HfO₂'s on silicon 0.9 to 2.3 eV too high. Nine of the alloy channels weren't compared, SiGe among them. The channel's gap, which the barrier for electrons subtracts, is unchecked, as are the density, the permittivity and the bonds.", "properties": {}}, "caveats": ["The potential feels no long-range field, and it sets where the ions near the interface end up, and so the interface's dipole. Melting eight pairs again in r²SCAN moved their mean barriers by up to 0.7 eV, and the standard errors leave that out.", "A stack has a gap if r²SCAN gives it over 0.3 eV at its one k-point. The others are averaged in, and the mean is unsound if they are the majority.", "By our own rule, a cell is partly crystallised if its cations' strongest Bragg peak is over half a perfect crystal's. Glassy ones have 0.15 to 0.4 of it, and some lie between.", "The hybrid's gaps of these glasses can miss those of real films by about 2 eV either way. Silica's is 9.9 eV against a measured 8.9 (Afanas'ev and Stesmans, 2000)."], "this_stack": {"electron_barrier_ev": 1.756, "hole_barrier_ev": 2.748, "r2scan_gap_at_one_k_point_ev": 1.747}, "mean_of_all_stacks": {"electron_barrier_ev": 1.074, "hole_barrier_ev": 3.429, "percent_with_a_gap": 100.0}, "partly_crystallised": false, "strongest_bragg_peak_of_the_cations": 0.205, "mean_atom_of_the_channel_faces": {"bonds_to_insulator_anions": 2.125, "bonds_to_insulator_cations": 0.125, "bonds_along_the_face": 0.0, "share_with_under_four_bonds": 0.0}, "largest_force_left_ev_angstrom": 0.853, "quench_ps": 13.8, "structure_from_learned_potential": {"lattice_angstrom": [[11.336, 0.0, 0.0], [0.0, 11.336, 0.0], [0.0, 0.0, 33.6]], "sites_fractional": [["Ga", 0.0343, 0.0489, 0.4192], ["Ga", 0.2422, 0.2638, 0.4132], ["Ga", 0.0136, 0.5347, 0.4209], ["Ga", 0.2262, 0.7225, 0.4227], ["Ga", 0.519, 0.0081, 0.4228], ["Ga", 0.7226, 0.2222, 0.4201], ["Ga", 0.459, 0.4553, 0.4154], ["Ga", 0.7316, 0.7647, 0.4265], ["As", 0.1167, 0.3931, 0.3759], ["As", 0.3786, 0.1262, 0.381], ["As", 0.129, 0.8815, 0.3834], ["As", 0.3693, 0.6205, 0.38], ["As", 0.6222, 0.3685, 0.3794], ["As", 0.8738, 0.1269, 0.3777], ["As", 0.6176, 0.8734, 0.3778], ["As", 0.8668, 0.6414, 0.3831], ["Ga", 0.9986, 0.2543, 0.3368], ["Ga", 0.2545, 0.0005, 0.3385], ["Ga", 0.9988, 0.7563, 0.3394], ["Ga", 0.2495, 0.5025, 0.335], ["Ga", 0.4984, 0.2457, 0.3364], ["Ga", 0.7495, 0.9969, 0.3371], ["Ga", 0.4964, 0.7475, 0.3372], ["Ga", 0.7538, 0.5045, 0.3392], ["As", 0.125, 0.125, 0.2952], ["As", 0.375, 0.375, 0.2952], ["As", 0.125, 0.625, 0.2952], ["As", 0.375, 0.875, 0.2952], ["As", 0.625, 0.125, 0.2952], ["As", 0.875, 0.375, 0.2952], ["As", 0.625, 0.625, 0.2952], ["As", 0.875, 0.875, 0.2952], ["Ga", 0.0, 0.0, 0.253], ["Ga", 0.25, 0.25, 0.253], ["Ga", 0.0, 0.5, 0.253], ["Ga", 0.25, 0.75, 0.253], ["Ga", 0.5, 0.0, 0.253], ["Ga", 0.75, 0.25, 0.253], ["Ga", 0.5, 0.5, 0.253], ["Ga", 0.75, 0.75, 0.253], ["As", 0.125, 0.375, 0.2109], ["As", 0.375, 0.125, 0.2109], ["As", 0.125, 0.875, 0.2109], ["As", 0.375, 0.625, 0.2109], ["As", 0.625, 0.375, 0.2109], ["As", 0.875, 0.125, 0.2109], ["As", 0.625, 0.875, 0.2109], ["As", 0.875, 0.625, 0.2109], ["Ga", 0.0, 0.25, 0.1687], ["Ga", 0.25, 0.0, 0.1687], ["Ga", 0.0, 0.75, 0.1687], ["Ga", 0.25, 0.5, 0.1687], ["Ga", 0.5, 0.25, 0.1687], ["Ga", 0.75, 0.0, 0.1687], ["Ga", 0.5, 0.75, 0.1687], ["Ga", 0.75, 0.5, 0.1687], ["As", 0.125, 0.125, 0.1265], ["As", 0.375, 0.375, 0.1265], ["As", 0.125, 0.625, 0.1265], ["As", 0.375, 0.875, 0.1265], ["As", 0.625, 0.125, 0.1265], ["As", 0.875, 0.375, 0.1265], ["As", 0.625, 0.625, 0.1265], ["As", 0.875, 0.875, 0.1265], ["Ga", 0.9922, 0.0062, 0.0852], ["Ga", 0.2525, 0.2504, 0.0829], ["Ga", 0.0011, 0.4966, 0.082], ["Ga", 0.2471, 0.748, 0.0841], ["Ga", 0.5006, 0.9984, 0.0852], ["Ga", 0.7491, 0.2579, 0.0806], ["Ga", 0.4983, 0.4939, 0.0808], ["Ga", 0.7509, 0.7537, 0.0862], ["As", 0.1201, 0.3578, 0.0391], ["As", 0.3817, 0.1219, 0.0393], ["As", 0.1106, 0.8757, 0.0454], ["As", 0.3627, 0.6178, 0.0402], ["As", 0.6291, 0.3776, 0.0313], ["As", 0.8813, 0.1337, 0.0384], ["As", 0.637, 0.8879, 0.0465], ["As", 0.8794, 0.64, 0.0435], ["Ga", 0.0276, 0.2058, 0.9871], ["Ga", 0.233, 0.001, 0.0063], ["Ga", 0.9628, 0.7986, 0.996], ["Ga", 0.227, 0.4933, 0.9971], ["Ga", 0.5298, 0.2067, 0.9917], ["Ga", 0.7624, 0.0148, 0.9944], ["Ga", 0.5195, 0.7406, 0.0144], ["Ga", 0.7417, 0.5545, 0.997], ["O", 0.6684, 0.8064, 0.6134], ["Ta", 0.5745, 0.7672, 0.9305], ["O", 0.7917, 0.616, 0.7796], ["O", 0.8642, 0.553, 0.9613], ["O", 0.7282, 0.642, 0.5387], ["O", 0.7339, 0.7928, 0.9151], ["O", 0.0643, 0.8837, 0.6988], ["O", 0.2445, 0.7333, 0.7847], ["O", 0.9991, 0.6589, 0.5329], ["O", 0.6442, 0.6672, 0.4589], ["O", 0.2576, 0.2148, 0.762], ["Ta", 0.8523, 0.9146, 0.9183], ["O", 0.0311, 0.6886, 0.7393], ["Ta", 0.3113, 0.91, 0.4954], ["O", 0.4209, 0.3387, 0.5431], ["O", 0.4543, 0.5607, 0.8062], ["O", 0.8582, 0.0546, 0.9474], ["Ta", 0.8617, 0.6087, 0.5684], ["Ta", 0.0934, 0.3109, 0.6592], ["Ta", 0.2887, 0.3345, 0.722], ["O", 0.7827, 0.4001, 0.8082], ["O", 0.2749, 0.7123, 0.7119], ["Ta", 0.6148, 0.5668, 0.502], ["O", 0.7997, 0.2244, 0.4694], ["O", 0.1253, 0.3802, 0.7117], ["O", 0.0082, 0.4444, 0.7908], ["O", 0.7922, 0.8864, 0.4559], ["O", 0.34, 0.365, 0.4416], ["O", 0.2145, 0.2407, 0.9016], ["O", 0.3854, 0.8064, 0.6269], ["O", 0.3903, 0.7749, 0.8537], ["Ta", 0.6141, 0.2894, 0.7236], ["O", 0.0231, 0.6544, 0.8189], ["O", 0.5354, 0.9301, 0.8209], ["O", 0.2341, 0.2842, 0.5051], ["O", 0.0842, 0.1278, 0.8175], ["O", 0.9389, 0.3788, 0.6555], ["O", 0.3552, 0.4914, 0.7217], ["O", 0.0493, 0.0621, 0.896], ["Ta", 0.3678, 0.425, 0.5022], ["Ta", 0.0459, 0.8123, 0.836], ["O", 0.2349, 0.5249, 0.5071], ["Ta", 0.9401, 0.572, 0.7636], ["O", 0.6511, 0.0869, 0.4427], ["O", 0.8874, 0.4827, 0.7206], ["O", 0.6706, 0.2338, 0.8877], ["O", 0.6266, 0.0862, 0.9669], ["Sr", 0.4418, 0.8487, 0.6913], ["O", 0.318, 0.4046, 0.9618], ["O", 0.5087, 0.4659, 0.4667], ["Ta", 0.3468, 0.6184, 0.7598], ["Ta", 0.6551, 0.528, 0.8016], ["O", 0.8193, 0.8618, 0.979], ["O", 0.4473, 0.9373, 0.4646], ["Ta", 0.3985, 0.9503, 0.8568], ["O", 0.6109, 0.4398, 0.7568], ["O", 0.2991, 0.0047, 0.8158], ["O", 0.0014, 0.3091, 0.9449], ["O", 0.6997, 0.1918, 0.759], ["Ta", 0.8075, 0.0387, 0.4778], ["O", 0.2294, 0.0366, 0.4765], ["O", 0.9837, 0.2533, 0.5122], ["O", 0.1061, 0.6406, 0.4494], ["Ta", 0.6846, 0.024, 0.725], ["O", 0.9067, 0.4568, 0.5443], ["O", 0.6269, 0.6973, 0.815], ["Ta", 0.153, 0.6746, 0.5147], ["Ta", 0.7859, 0.8071, 0.6463], ["O", 0.0545, 0.1471, 0.6538], ["O", 0.3629, 0.9262, 0.5486], ["O", 0.7368, 0.9064, 0.7683], ["O", 0.4797, 0.1022, 0.8679], ["Ta", 0.1616, 0.8034, 0.7391], ["O", 0.3988, 0.4324, 0.8812], ["O", 0.916, 0.8677, 0.863], ["Ta", 0.1231, 0.1666, 0.4999], ["O", 0.6282, 0.4665, 0.8533], ["O", 0.7316, 0.0084, 0.8875], ["O", 0.153, 0.845, 0.5192], ["O", 0.5051, 0.6406, 0.9042], ["O", 0.5288, 0.9135, 0.9035], ["O", 0.0399, 0.5047, 0.8825], ["O", 0.1168, 0.1841, 0.4356], ["Ta", 0.4065, 0.6073, 0.859], ["O", 0.1348, 0.0977, 0.5489], ["O", 0.9152, 0.2563, 0.8558], ["O", 0.2563, 0.9497, 0.7381], ["Ta", 0.9872, 0.0241, 0.686], ["Ta", 0.5948, 0.8333, 0.7834], ["Sr", 0.2829, 0.2271, 0.5823], ["Ta", 0.2815, 0.8261, 0.5879], ["O", 0.1528, 0.3382, 0.8401], ["O", 0.1295, 0.0837, 0.9706], ["O", 0.9777, 0.0419, 0.4719], ["O", 0.6856, 0.3897, 0.6814], ["O", 0.0096, 0.8482, 0.9409], ["O", 0.0683, 0.0974, 0.7355], ["O", 0.2336, 0.6783, 0.5647], ["O", 0.1589, 0.9038, 0.609], ["Ta", 0.3504, 0.3206, 0.9172], ["O", 0.0816, 0.8992, 0.7889], ["O", 0.4691, 0.567, 0.5269], ["O", 0.4539, 0.2777, 0.7267], ["O", 0.8304, 0.4373, 0.9009], ["O", 0.2733, 0.2672, 0.672], ["O", 0.8961, 0.7421, 0.6008], ["Ta", 0.1911, 0.0667, 0.774], ["O", 0.9316, 0.449, 0.4576], ["O", 0.1493, 0.36, 0.6123], ["O", 0.7918, 0.6542, 0.6736], ["O", 0.2917, 0.7517, 0.4725], ["Ta", 0.1535, 0.9469, 0.9247], ["Sr", 0.9843, 0.9388, 0.5709], ["Ta", 0.813, 0.4854, 0.6678], ["O", 0.8981, 0.9478, 0.6436], ["O", 0.4738, 0.2221, 0.9382], ["Ta", 0.7597, 0.3534, 0.8633], ["O", 0.2911, 0.9973, 0.898], ["O", 0.6221, 0.1477, 0.6906], ["O", 0.4849, 0.7278, 0.7516], ["Ta", 0.9835, 0.4725, 0.9341], ["O", 0.2339, 0.5096, 0.7859], ["O", 0.1499, 0.8342, 0.8769], ["Ta", 0.1277, 0.4955, 0.8314], ["Ta", 0.6008, 0.0884, 0.9059], ["O", 0.4754, 0.8238, 0.97], ["O", 0.8025, 0.5182, 0.6114], ["O", 0.5369, 0.9628, 0.7418], ["Ta", 0.8691, 0.3683, 0.4992], ["O", 0.1101, 0.541, 0.9627], ["Sr", 0.9179, 0.2398, 0.7747], ["O", 0.8541, 0.0698, 0.7144], ["O", 0.626, 0.6574, 0.9782], ["O", 0.2454, 0.5909, 0.8602], ["Ta", 0.07, 0.2036, 0.8668], ["O", 0.7077, 0.4275, 0.5018], ["O", 0.6991, 0.9012, 0.6865], ["O", 0.2439, 0.8886, 0.9661], ["O", 0.8008, 0.0186, 0.5296]]}, "structure_after_r2scan": {"lattice_angstrom": [[11.336, 0.0, 0.0], [0.0, 11.336, 0.0], [0.0, 0.0, 33.6]], "sites_fractional": [["Ga", 0.0339, 0.0446, 0.4199], ["Ga", 0.2435, 0.2604, 0.4141], ["Ga", 0.0166, 0.5322, 0.4217], ["Ga", 0.2262, 0.7197, 0.4239], ["Ga", 0.5208, 0.0045, 0.4234], ["Ga", 0.7236, 0.2177, 0.4203], ["Ga", 0.4605, 0.4533, 0.4145], ["Ga", 0.7337, 0.7602, 0.4268], ["As", 0.1186, 0.391, 0.3768], ["As", 0.3797, 0.1234, 0.3819], ["As", 0.1297, 0.8792, 0.3842], ["As", 0.3692, 0.6196, 0.3806], ["As", 0.624, 0.3659, 0.3796], ["As", 0.8747, 0.125, 0.3778], ["As", 0.6186, 0.8702, 0.3783], ["As", 0.8688, 0.6383, 0.3838], ["Ga", 0.999, 0.2541, 0.3369], ["Ga", 0.254, 0.9993, 0.3386], ["Ga", 0.999, 0.755, 0.3394], ["Ga", 0.2494, 0.5019, 0.3351], ["Ga", 0.4979, 0.2447, 0.3365], ["Ga", 0.7488, 0.9956, 0.3372], ["Ga", 0.496, 0.7467, 0.3371], ["Ga", 0.754, 0.5038, 0.3392], ["As", 0.125, 0.125, 0.2952], ["As", 0.375, 0.375, 0.2952], ["As", 0.125, 0.625, 0.2952], ["As", 0.375, 0.875, 0.2952], ["As", 0.625, 0.125, 0.2952], ["As", 0.875, 0.375, 0.2952], ["As", 0.625, 0.625, 0.2952], ["As", 0.875, 0.875, 0.2952], ["Ga", 0.0, 0.0, 0.253], ["Ga", 0.25, 0.25, 0.253], ["Ga", 0.0, 0.5, 0.253], ["Ga", 0.25, 0.75, 0.253], ["Ga", 0.5, 0.0, 0.253], ["Ga", 0.75, 0.25, 0.253], ["Ga", 0.5, 0.5, 0.253], ["Ga", 0.75, 0.75, 0.253], ["As", 0.125, 0.375, 0.2109], ["As", 0.375, 0.125, 0.2109], ["As", 0.125, 0.875, 0.2109], ["As", 0.375, 0.625, 0.2109], ["As", 0.625, 0.375, 0.2109], ["As", 0.875, 0.125, 0.2109], ["As", 0.625, 0.875, 0.2109], ["As", 0.875, 0.625, 0.2109], ["Ga", 0.0, 0.25, 0.1687], ["Ga", 0.25, 0.0, 0.1687], ["Ga", 0.0, 0.75, 0.1687], ["Ga", 0.25, 0.5, 0.1687], ["Ga", 0.5, 0.25, 0.1687], ["Ga", 0.75, 0.0, 0.1687], ["Ga", 0.5, 0.75, 0.1687], ["Ga", 0.75, 0.5, 0.1687], ["As", 0.125, 0.125, 0.1265], ["As", 0.375, 0.375, 0.1265], ["As", 0.125, 0.625, 0.1265], ["As", 0.375, 0.875, 0.1265], ["As", 0.625, 0.125, 0.1265], ["As", 0.875, 0.375, 0.1265], ["As", 0.625, 0.625, 0.1265], ["As", 0.875, 0.875, 0.1265], ["Ga", 0.9928, 0.0066, 0.0864], ["Ga", 0.2508, 0.2514, 0.0827], ["Ga", 0.0047, 0.4953, 0.0817], ["Ga", 0.2516, 0.7436, 0.0841], ["Ga", 0.502, 0.9971, 0.0853], ["Ga", 0.7494, 0.2583, 0.0821], ["Ga", 0.4981, 0.4939, 0.0811], ["Ga", 0.7516, 0.7534, 0.0861], ["As", 0.1169, 0.3548, 0.0392], ["As", 0.3855, 0.1232, 0.0401], ["As", 0.1127, 0.8735, 0.0482], ["As", 0.3671, 0.6148, 0.0381], ["As", 0.6292, 0.3754, 0.033], ["As", 0.8853, 0.1384, 0.0416], ["As", 0.6365, 0.885, 0.0457], ["As", 0.8844, 0.6414, 0.0438], ["Ga", 0.0111, 0.1764, 0.9776], ["Ga", 0.2379, 0.9982, 0.0102], ["Ga", 0.9735, 0.7983, 0.9982], ["Ga", 0.2353, 0.4784, 0.9973], ["Ga", 0.5387, 0.2022, 0.9938], ["Ga", 0.7697, 0.0163, 0.9991], ["Ga", 0.525, 0.7362, 0.0115], ["Ga", 0.7467, 0.5437, 0.0002], ["O", 0.679, 0.7683, 0.637], ["Ta", 0.5991, 0.7603, 0.9287], ["O", 0.8269, 0.6124, 0.7788], ["O", 0.8731, 0.5073, 0.9687], ["O", 0.7277, 0.6296, 0.5426], ["O", 0.7603, 0.7972, 0.9184], ["O", 0.0854, 0.8814, 0.7019], ["O", 0.2703, 0.7422, 0.7862], ["O", 0.0051, 0.6506, 0.5336], ["O", 0.6491, 0.6677, 0.4618], ["O", 0.2835, 0.2098, 0.7684], ["Ta", 0.8757, 0.9239, 0.9212], ["O", 0.0693, 0.6788, 0.7416], ["Ta", 0.3145, 0.9087, 0.4961], ["O", 0.4356, 0.3173, 0.5372], ["O", 0.4852, 0.5641, 0.8102], ["O", 0.8931, 0.0679, 0.9556], ["Ta", 0.869, 0.6021, 0.5682], ["Ta", 0.1436, 0.2961, 0.6594], ["Ta", 0.3197, 0.3175, 0.7272], ["O", 0.8114, 0.4016, 0.8088], ["O", 0.3051, 0.7064, 0.7132], ["Ta", 0.6169, 0.5608, 0.5026], ["O", 0.8024, 0.2194, 0.4697], ["O", 0.1639, 0.3739, 0.7115], ["O", 0.0464, 0.4482, 0.7967], ["O", 0.7946, 0.882, 0.4564], ["O", 0.3441, 0.361, 0.4421], ["O", 0.242, 0.2101, 0.8996], ["O", 0.3884, 0.8058, 0.6242], ["O", 0.406, 0.7641, 0.8583], ["Ta", 0.6489, 0.2864, 0.7243], ["O", 0.0463, 0.6623, 0.8212], ["O", 0.5309, 0.9215, 0.8168], ["O", 0.2357, 0.2772, 0.5048], ["O", 0.1075, 0.1425, 0.8217], ["O", 0.9895, 0.3763, 0.6543], ["O", 0.371, 0.4809, 0.7334], ["O", 0.0582, 0.0509, 0.8996], ["Ta", 0.3738, 0.4159, 0.5013], ["Ta", 0.0585, 0.8202, 0.8383], ["O", 0.24, 0.5172, 0.5087], ["Ta", 0.9758, 0.5632, 0.7649], ["O", 0.6518, 0.0841, 0.4441], ["O", 0.9276, 0.4572, 0.725], ["O", 0.6741, 0.2285, 0.8852], ["O", 0.6418, 0.0871, 0.9692], ["Sr", 0.5032, 0.7913, 0.6814], ["O", 0.3217, 0.3856, 0.961], ["O", 0.5107, 0.4661, 0.4659], ["Ta", 0.372, 0.6168, 0.7664], ["Ta", 0.6847, 0.531, 0.8009], ["O", 0.8351, 0.8729, 0.9814], ["O", 0.451, 0.9354, 0.4662], ["Ta", 0.4104, 0.9393, 0.8594], ["O", 0.6399, 0.4409, 0.7568], ["O", 0.3033, 0.9968, 0.8223], ["O", 0.0248, 0.291, 0.9357], ["O", 0.7306, 0.1928, 0.7608], ["Ta", 0.807, 0.0333, 0.4781], ["O", 0.2265, 0.0286, 0.4764], ["O", 0.9838, 0.2486, 0.5144], ["O", 0.1082, 0.6369, 0.4511], ["Ta", 0.7219, 0.0197, 0.7267], ["O", 0.9017, 0.4493, 0.5451], ["O", 0.663, 0.704, 0.8118], ["Ta", 0.1619, 0.666, 0.5163], ["Ta", 0.8265, 0.7879, 0.6529], ["O", 0.0876, 0.1379, 0.6537], ["O", 0.364, 0.9352, 0.5495], ["O", 0.7505, 0.9384, 0.7773], ["O", 0.4885, 0.0936, 0.8694], ["Ta", 0.1951, 0.7999, 0.7386], ["O", 0.4179, 0.4192, 0.8809], ["O", 0.9287, 0.8716, 0.8665], ["Ta", 0.1208, 0.1632, 0.4995], ["O", 0.6529, 0.4667, 0.8519], ["O", 0.7571, 0.0196, 0.8963], ["O", 0.1654, 0.8381, 0.5255], ["O", 0.5345, 0.6281, 0.9028], ["O", 0.5586, 0.9103, 0.9018], ["O", 0.0287, 0.5486, 0.8881], ["O", 0.1165, 0.1808, 0.4365], ["Ta", 0.4202, 0.5941, 0.8627], ["O", 0.1363, 0.0907, 0.548], ["O", 0.9209, 0.2413, 0.8563], ["O", 0.2769, 0.9508, 0.7429], ["Ta", 0.0126, 0.0206, 0.6855], ["Ta", 0.6139, 0.8369, 0.7818], ["Sr", 0.3103, 0.1913, 0.5753], ["Ta", 0.2797, 0.8247, 0.5863], ["O", 0.1405, 0.3609, 0.8609], ["O", 0.1424, 0.074, 0.9715], ["O", 0.9781, 0.0379, 0.4729], ["O", 0.7327, 0.3784, 0.683], ["O", 0.0252, 0.8427, 0.9444], ["O", 0.0898, 0.098, 0.7377], ["O", 0.2361, 0.6683, 0.5673], ["O", 0.1622, 0.9011, 0.6106], ["Ta", 0.3646, 0.306, 0.9163], ["O", 0.0958, 0.9084, 0.7921], ["O", 0.4723, 0.5536, 0.5286], ["O", 0.4872, 0.2783, 0.7285], ["O", 0.8418, 0.4207, 0.902], ["O", 0.3058, 0.2407, 0.6779], ["O", 0.8986, 0.7444, 0.5995], ["Ta", 0.2039, 0.0613, 0.7779], ["O", 0.9368, 0.4438, 0.4585], ["O", 0.2053, 0.3378, 0.6127], ["O", 0.8673, 0.6431, 0.6796], ["O", 0.291, 0.7485, 0.4744], ["Ta", 0.1722, 0.9385, 0.9288], ["Sr", 0.9897, 0.938, 0.5703], ["Ta", 0.8641, 0.4716, 0.67], ["O", 0.9239, 0.9415, 0.6443], ["O", 0.4896, 0.2124, 0.9392], ["Ta", 0.7744, 0.3439, 0.8622], ["O", 0.317, 0.9777, 0.9051], ["O", 0.6492, 0.1411, 0.6935], ["O", 0.5096, 0.7157, 0.7532], ["Ta", 0.9917, 0.4615, 0.9345], ["O", 0.2655, 0.5287, 0.8036], ["O", 0.1641, 0.8328, 0.8789], ["Ta", 0.1396, 0.5166, 0.8439], ["Ta", 0.6097, 0.0879, 0.908], ["O", 0.4909, 0.8156, 0.9654], ["O", 0.8314, 0.5191, 0.6157], ["O", 0.5738, 0.9336, 0.7321], ["Ta", 0.8699, 0.3616, 0.4986], ["O", 0.1175, 0.5256, 0.9638], ["Sr", 0.9485, 0.248, 0.776], ["O", 0.8809, 0.0829, 0.7114], ["O", 0.6419, 0.6539, 0.9781], ["O", 0.261, 0.5865, 0.8779], ["Ta", 0.0782, 0.2006, 0.8731], ["O", 0.7089, 0.4223, 0.5011], ["O", 0.7724, 0.883, 0.6977], ["O", 0.2526, 0.8784, 0.9721], ["O", 0.7997, 0.0127, 0.53]]}, "definitions": "The barrier for holes is the channel's valence edge less the insulator's, and that for electrons is the insulator's conduction edge less the channel's. By our own rule, the glass's valence edge passes over one filled level for every 20 anions, which in oxides usually puts it 0.2 to 0.7 eV under the highest, and with nitrogen can put it further. Its conduction edge passes over up to as many empty levels that are spread over fewer than ten atoms.", "run_times": ["r²SCAN and HSE06 on the channel's crystal in our DFT code (8 atoms): 46 s on 16 vCPUs (Intel Xeon).", "melt, quench and vibrations of the glass with PET-MAD, 6 runs (97 atoms): 2,061 to 2,220 s each on 4 vCPUs (AMD EPYC).", "r²SCAN relaxation of the glass in our DFT code, 6 runs (97 atoms): 237 to 556 s each on 16 vCPUs (AMD EPYC, Intel Xeon).", "levels of the glass in our DFT code, once with HSE06 and twice with dielectric-dependent PBE0, 6 runs (97 atoms): 220 to 418 s each on 16 vCPUs (AMD EPYC, Intel Xeon).", "melt and quench of the insulator on the channel with PET-MAD, 10 runs (227 atoms): 499 to 1,467 s each on 16 vCPUs (AMD EPYC, Intel Xeon).", "r²SCAN relaxation of the stack in our DFT code, 10 runs (227 atoms): 198 to 867 s each on 16 vCPUs (Intel Xeon)."]}